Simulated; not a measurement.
{"formula": "Sc5Ni2Cu", "space_group": "I4/mcm", "property": "electric field gradients and quadrupole couplings", "method": {"name": "r²SCAN", "program": "our DFT code", "known_error": "In our tests on 74 crystals, none a known magnet or with a U, 83 quadrupole couplings lay typically 10% from the measured ones, but small ones can be far off, and in four salts with nearly degenerate d orbitals Fe's Mössbauer splittings were mostly 1.6 to 3 times too large."}, "notes": ["The gradients are for atoms at rest. Vzz is the tensor's principal value of largest size. A coupling is the size of eQVzz/h, for the isotope's tabulated quadrupole moment Q (Stone, IAEA, INDC(NDS)-0833, 2021). A site's number counts its element's sites in the structure's order.", "The gradient at Ni is less sure than the known error says. In our repeats of gradients over 0.3 × 10²¹ V/m² that passed our other checks, our DFT code's and VASP's sizes differed by over a quarter at 17 of 48 sites of Ni and 12 of 44 of Ir, against 4% of all others.", "The gradients are those of the magnetic state, whose order, uneven filling of the orbitals or slight distortion can give a site a gradient or an asymmetry that the structure's symmetry forbids. Where it makes a site's atoms differ, the largest is given. An NQR line leaves out the hyperfine field of that order, which would split it."], "caution": "Some of these results are doubtful; see the notes after them.", "values": {"sites": {"Sc1": {"Vzz_1e21_V_per_m2": 2.46, "asymmetry": 0.0, "isotope": "45Sc", "quadrupole_coupling_size_MHz": 13.1, "highest_NQR_line_MHz": 2.8}, "Sc2": {"Vzz_1e21_V_per_m2": 0.99, "asymmetry": 0.35, "isotope": "45Sc", "quadrupole_coupling_size_MHz": 5.27, "highest_NQR_line_MHz": 1.12}, "Ni": {"Vzz_1e21_V_per_m2": -4.08, "asymmetry": 0.08, "isotope": "61Ni", "quadrupole_coupling_size_MHz": 16.0, "highest_NQR_line_MHz": 8.0}, "Cu": {"Vzz_1e21_V_per_m2": 2.15, "asymmetry": 0.0, "Vzz_axis": "along c (towards a neighbouring Sc)", "isotope": "63Cu", "quadrupole_coupling_size_MHz": 11.4, "highest_NQR_line_MHz": 5.71}}}, "structure": {"cell": {"a": 7.114, "c": 11.722}, "sites": [["Sc", "4c", 0, 0, 0], ["Sc", "16l", 0.1608, 0.6608, 0.1414], ["Ni", "8h", 0.3704, 0.8704, 0], ["Cu", "4a", 0, 0, 0.25]], "relaxed_in": "r²SCAN", "starting_structure": "a calculated one from the Alexandria database"}, "ground_state": {"method": "r²SCAN", "program": "our DFT code", "energy_above_hull_meV_per_atom": 34, "magnetic_order": "ferromagnetic", "kind_of_order_is_decided_in_this_method": false}, "notes_on_the_results": {"notes": ["By Löwdin's projections, Cu's d orbitals hold 9.70 electrons, and dxy + dx²−y² − (dxz + dyz)/2 − dz² is 0.00, with z along the axis of Vzz. These counts move charge from anions to cations, so they compare only between sites with like neighbours, and to about 0.03 electron. A positive imbalance makes Vzz more positive, but uneven p orbitals, which aren't counted, often outweigh it.", "At Sc1, Sc2 and Ni, a coarser mesh of k-points may change the gradient by up to a quarter, or by 0.04 × 10²¹ V/m² where it is small.", "The remaining notes are on the crystal's structure and ground state.", "The magnetic order is undecided, since the lowest states are too close to rank with confidence. DFT often gives a metal weak moments that the real one lacks, so this one's may not be real."]}, "run_times": {"this_property": ["Our DFT code, r²SCAN single point with electric field gradients, 2 runs (16 atoms, spin-polarised): 58 s (7×7×7 k-mesh) and 1.9 min (9×9×9 k-mesh) on 16 vCPUs.", "Our DFT code, r²SCAN single point (16 atoms, 7×7×7 k-mesh, spin-polarised): 63 s on 16 vCPUs (AMD EPYC).", "Together these used 62 vCPU-minutes."]}}